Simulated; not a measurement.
{"formula": "Zn3FeCr8Se16", "space_group": "R3m", "property": "relaxed structure and formation energy", "method": {"name": "r²SCAN", "program": "dft", "known_error": "On compounds other than oxides and halides in our tests, it missed measured formation enthalpies by 0.06 eV per atom and volumes by 1.6% on average. Its competing phases and elements may have used any of our builds. Put on one zero, their energies agreed within 0.13 meV per atom in nine of ten, but about one magnetic run in fifty ended in another state."}, "notes": ["A learned potential took the relaxation's first steps, and DFT finished it. No distortion of lower symmetry was looked for, except any that an order of spins or orbitals brings, so the crystal may be unstable against one.", "The hull is built from a list of measured and predicted phases of these elements, in the same method. Most of those were relaxed by a learned potential and then loosely by DFT, which in a few left the potential's cell as it was.", "In our tests the cohesive energies of 22 transition metals missed by 0.4 eV per atom on average, and a compound carries its elements' errors in proportion.", "A label such as Zn1 counts that element's sites, in the structure's order.", "Our list of phases has no other structure of this formula, so none was compared.", "The relaxed crystal is itself among the listed phases, one from the Materials Project.", "r²SCAN's large moments can open a gap in a chalcogenide or pnictide of Fe, Co or Ni that is really a metal, as FeSe is, though a real gap may also be over twice as wide.", "r²SCAN can choose the wrong magnetic order, or give one to a crystal that really has none."], "caution": "Some of these results are doubtful; see the notes after them.", "structure": {"cell": {"a": 7.446, "c": 36.474}, "sites": [["Zn", "3a", 0, 0, 0], ["Zn", "3a", 0, 0, 0.125], ["Zn", "3a", 0, 0, 0.5001], ["Fe", "3a", 0, 0, 0.625], ["Cr", "3a", 0, 0, 0.3122], ["Cr", "3a", 0, 0, 0.8126], ["Cr", "9b", 0.1669, 0.8331, 0.3958], ["Cr", "9b", 0.1671, 0.8329, 0.896], ["Se", "3a", 0, 0, 0.1922], ["Se", "3a", 0, 0, 0.4328], ["Se", "3a", 0, 0, 0.692], ["Se", "3a", 0, 0, 0.9328], ["Se", "9b", 0.1541, 0.8459, 0.7693], ["Se", "9b", 0.155, 0.845, 0.2694], ["Se", "9b", 0.1795, 0.8205, 0.0223], ["Se", "9b", 0.1793, 0.8207, 0.5225]], "relaxed_in": "r²SCAN", "before_relaxation": {"source": "a calculated one from the Materials Project", "space_group": "R3m", "cell": {"a": 7.478, "c": 36.643}, "sites": [["Zn", "3a", 0, 0, 0], ["Zn", "3a", 0, 0, 0.125], ["Zn", "3a", 0, 0, 0.5], ["Fe", "3a", 0, 0, 0.6251], ["Cr", "3a", 0, 0, 0.3126], ["Cr", "3a", 0, 0, 0.8124], ["Cr", "9b", 0.1665, 0.8335, 0.396], ["Cr", "9b", 0.1666, 0.8334, 0.8957], ["Se", "3a", 0, 0, 0.1928], ["Se", "3a", 0, 0, 0.4323], ["Se", "3a", 0, 0, 0.6918], ["Se", "3a", 0, 0, 0.9323], ["Se", "9b", 0.1527, 0.8473, 0.7691], ["Se", "9b", 0.155, 0.845, 0.2694], ["Se", "9b", 0.1805, 0.8195, 0.0226], ["Se", "9b", 0.1805, 0.8195, 0.5226]]}}, "values": {"formation_energy_eV_per_atom": -0.83, "energy_above_hull_meV_per_atom": 0, "cohesive_energy_eV_per_atom": 3.59, "band_gap_eV": 0.28, "density_g_per_cm3": 5.49, "volume_Å3_per_atom": 20.85, "magnetic_order": "ferrimagnetic", "kind_of_order_is_decided_in_this_method": true, "net_moment_μB_per_formula_unit": 20.0, "dimensions_of_bonding": 3, "is_polar": true, "nearest_neighbours_Å": {"Fe–Se": 2.44, "Zn–Se": 2.45, "Cr–Se": 2.54}, "neighbours": {"Zn1, Zn2 and Zn3": "4 Se at 2.45 Å [ZnSe₄ tetrahedron]", "Fe": "4 Se at 2.44 Å [FeSe₄ tetrahedron]", "Cr1, Cr2, Cr3 and Cr4": "6 Se at 2.54 Å [CrSe₆ octahedron, angles 85 to 95°]", "Se1, Se2, Se4, Se5, Se7 and Se8": "1 Zn at 2.45 Å and 3 Cr at 2.54 Å", "Se3 and Se6": "1 Fe at 2.44 Å and 3 Cr at 2.54 Å"}, "shortest_distances_of_other_pairs_Å": {"Cr–Cr": 3.7}, "lowest_mixture_of_other_formulas": [{"formula": "ZnCr2Se4", "space_group": "Fd-3m", "share_of_atoms": 0.75, "formation_energy_eV_per_atom": -0.869, "structure_is_from": "the Materials Project"}, {"formula": "Cr2Se3", "space_group": "R-3", "share_of_atoms": 0.179, "formation_energy_eV_per_atom": -0.834, "structure_is_from": "the Materials Project"}, {"formula": "FeSe", "space_group": "P4/nmm", "share_of_atoms": 0.071, "formation_energy_eV_per_atom": -0.411, "structure_is_from": "the Materials Project"}], "energy_above_that_mixture_meV_per_atom": 0}, "notes_on_the_results": {"notes": ["Through its 4 Se, each Zn shares corners with 12 Cr. Through its 4 Se, Fe shares corners with 12 Cr. Through its 6 Se, each Cr shares edges with 6 Cr, and corners with 3 to 6 Zn and 0 to 3 Fe.", "The formation energy is relative to hcp Zn, ferromagnetic bcc Fe, antiferromagnetic bcc Cr and trigonal Se.", "Whether the band gap is direct is left open, since the calculated cell is nearly 2 copies of a smaller one, whose bands it folds together."]}, "run_times": {"relaxation_and_ground_state": ["The learned potential PET-OMat, first guess at the structure, which DFT may not use (28 atoms): 7 s on 4 vCPUs (Intel Xeon).", "r²SCAN single point, 12 runs (28 atoms, spin-polarised): from 86 s to 8.0 min (both of those: 64 k-points, light settings) on 4 vCPUs, summing to 58 min.", "r²SCAN single point, 8 runs (spin-polarised): from 61 s (28 atoms, 64 k-points, light settings) to 17 min (56 atoms, 98 k-points) on 16 vCPUs, summing to 32 min.", "r²SCAN single point, 3 runs (56 atoms, 49 k-points, spin-polarised, light settings): 12 to 13 s each on one H100 GPU, summing to 37 s.", "r²SCAN relaxation (28 atoms, 64 k-points, spin-polarised, 6 steps): 26 min on 4 vCPUs (Intel Xeon 6975P-C).", "r²SCAN relaxation (56 atoms, 49 k-points, spin-polarised, 5 steps): 12 min on 16 vCPUs (AMD EPYC).", "r²SCAN single point, 36 runs (28 atoms, 64 k-points, light settings): from 25 s to 9.2 min (spin-polarised) on 4 vCPUs, summing to 2.2 h.", "r²SCAN single point, 20 runs (28 atoms, spin-polarised): from 25 s to 3.1 min (both of those: 64 k-points, light settings) on 16 vCPUs, summing to 23 min.", "r²SCAN single point, 3 runs (28 atoms, 64 k-points, spin-polarised, light settings): 4 to 7 s each on one H100 GPU, summing to 18 s.", "r²SCAN relaxation, 3 runs (28 atoms, 32 k-points, spin-polarised): from 4.0 min (4 steps) to 8.1 min (7 steps) on 4 vCPUs (Intel Xeon), summing to 17 min.", "r²SCAN relaxation, 2 runs (28 atoms, 196 k-points, spin-polarised): 2.1 min (2 steps) and 4.5 min (4 steps) on 16 vCPUs (AMD EPYC).", "r²SCAN single point with band energies, 3 runs (28 atoms, 196 k-points, spin-polarised): from 2.2 min (bands at 16 k-points) to 4.4 min (bands at 87 k-points) on 16 vCPUs, summing to 9.7 min.", "Together these used 37 vCPU-hours and 55 s of an H100."]}}